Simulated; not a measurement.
{"material": "amorphous As₃₀Se₃₉S₃₁", "family": "infrared chalcogenide glasses", "design": {"base": "S", "second": "Se", "second_percent": 39, "third": "As", "third_percent": 30, "fourth": null, "fourth_percent": 0}, "nominal_atomic_percent": {"As": 30.0, "S": 31.0, "Se": 39.0}, "method": "One cell of this glass, which learned potentials quenched from the melt and DFT then relaxed. One cell's values scatter about the glass's. The melts were cooled under a load, which was chosen to bring six trial glasses near their measured densities. So fast a quench leaves more disorder than a real glass has, and the composition may really crystallise or unmix. VASP then calculated the cells in r²SCAN+rVV10 at one k-point, without spin. A cell counts as relaxed if no force is over 0.15 eV/Å. A learned potential proposes how the ions follow a strain or a field, and directions in which it slides are pinned. That can leave one cell's modulus a fifth too high. The moduli are Voigt's averages, an upper bound. Neighbours are counted within 0.4 Å of the sum of their covalent radii but not across four-membered rings, and their means are over the atoms. The mean bond length averages each kind of bond's median. The formation energy is from the elements' crystals and molecules, whose runs had their own cutoff and k-meshes, with no correction. The electrons' responses are plain r²SCAN's. The spectrum is of independent electrons on a finer mesh, with the empty bands raised by HSE06's shift. Tauc's line is fitted where α is 100,000 to 400,000 per cm. The index is at 1550 nm, from that spectrum alone. The index leaves out the defects' absorption, below the Tauc gap or under 0.25 eV in r²SCAN. A nearly gapless cell's index can be a fifth from the others'.", "check_against_measurements": {"summary": "Against measurements on chalcogenide films and glasses, this method's mean error, and its root-mean-square error in a change, were: density 3% low and 4% (32 cases, and 1 with no value); Young's modulus 14% low and 20% (32 cases); index 7% high and 11% (18 cases); dielectric constant κ 4% high and 24% (8 cases, and 2 with no value); Tauc gap 22% low and 29% (27 cases). Over amorphous materials of all sorts, they were 1% high and 2% for 50 bond lengths, and 1% high and 13% for 53 coordination numbers. Between like materials the Tauc gap did no better than predicting no change. There were too few cases to judge dielectric constant κ. No formation energy or thermal conductivity was compared.", "properties": {"density": {"bar": "met", "least_change_taken_as_resolved": "10%"}, "Young's modulus": {"bar": "missed, with an error in a change of 20%, against a bar of 13% and 44% for predicting no change", "least_change_taken_as_resolved": "22%"}, "refractive index": {"bar": "missed, with an error in a change of 11%, against a bar of 3.5% and 22% for predicting no change", "least_change_taken_as_resolved": "13%"}, "mean bond length": {"bar": "missed, with an error in a change of 2.7% among films, against a bar of 2% and 22% for predicting no change", "least_change_taken_as_resolved": "4%"}, "mean coordination number": {"bar": "missed, with an error in a change of 13% (15% among films), against a bar of 10% and 69% for predicting no change", "least_change_taken_as_resolved": "17%"}}, "failed": {"Tauc gap, between like materials": "an error in a change of 29%, against a bar of 9% and 24% for predicting no change"}}, "atoms_in_the_cell": {"As": 30, "S": 31, "Se": 39}, "density_g_per_cm3": 3.839, "youngs_modulus_gpa": 14.598, "mean_coordination": 2.3, "mean_bond_length_angstrom": 2.339, "formation_energy_ev_per_atom": -0.001, "refractive_index": 2.675, "tauc_gap_ev": 1.766, "bulk_modulus_gpa": 12.492, "shear_modulus_gpa": 5.592, "hse06_gap_between_levels_at_gamma_ev": 0.256, "failures": ["It gave no response to a field. Its gap in r²SCAN is under 0.25 eV, which is too narrow for a finite field."], "structure_from_the_learned_potential": {"cubic_cell_side_angstrom": 14.061, "positions_angstrom": {"As": [[10.429, 12.441, 11.835], [0.604, 13.566, 3.368], [3.463, 8.647, 13.492], [6.312, 2.529, 10.323], [1.026, 6.543, 12.396], [8.549, 2.72, 2.316], [7.994, 0.293, 7.238], [4.536, 2.665, 6.659], [13.738, 13.623, 11.425], [2.717, 2.213, 10.003], [3.59, 13.748, 0.293], [13.85, 1.533, 5.829], [8.985, 13.973, 0.738], [12.818, 4.554, 10.431], [3.967, 8.638, 10.187], [6.635, 11.104, 8.911], [13.378, 1.249, 0.548], [5.133, 8.712, 6.321], [11.101, 3.838, 13.621], [13.239, 10.655, 6.914], [4.97, 2.71, 3.131], [8.772, 7.713, 2.194], [8.019, 3.712, 6.768], [9.986, 6.518, 11.264], [5.65, 12.11, 5.817], [12.081, 4.166, 4.346], [11.61, 9.345, 3.724], [13.362, 8.76, 9.774], [5.193, 11.703, 2.285], [11.083, 4.293, 7.42]], "S": [[6.153, 4.556, 2.277], [8.251, 4.92, 4.784], [5.575, 12.577, 0.217], [8.215, 10.649, 0.05], [7.278, 10.806, 6.735], [12.742, 0.25, 4.3], [7.529, 1.851, 5.585], [13.022, 3.55, 8.428], [3.534, 13.253, 2.522], [1.805, 8.102, 7.179], [4.794, 9.672, 11.999], [11.495, 6.267, 9.609], [3.308, 7.276, 6.113], [11.646, 11.805, 13.59], [14.04, 8.052, 1.397], [10.247, 1.173, 2.11], [3.673, 3.094, 1.229], [11.448, 9.497, 10.96], [1.125, 1.235, 1.91], [3.74, 8.192, 2.74], [7.491, 3.764, 11.84], [4.286, 10.45, 5.062], [8.121, 6.839, 5.453], [10.253, 10.879, 2.807], [11.093, 2.683, 5.776], [5.256, 4.181, 0.434], [4.32, 3.25, 11.212], [8.341, 11.39, 12.257], [0.157, 3.446, 4.656], [14.016, 0.173, 9.277], [11.004, 7.545, 2.482]], "Se": [[11.662, 9.099, 7.748], [13.057, 3.613, 0.962], [7.574, 9.043, 9.773], [6.205, 7.511, 4.455], [0.645, 6.618, 2.952], [4.283, 10.56, 8.727], [1.858, 0.344, 5.221], [9.258, 4.305, 10.591], [9.006, 1.648, 8.84], [7.216, 1.547, 0.691], [3.459, 6.457, 12.445], [5.849, 4.47, 7.552], [11.789, 0.629, 9.012], [11.577, 6.15, 13.101], [5.242, 8.301, 1.118], [0.942, 5.52, 10.204], [5.946, 7.422, 9.406], [9.423, 4.628, 1.09], [13.605, 9.96, 2.377], [0.867, 8.866, 11.894], [11.939, 6.001, 5.933], [10.061, 0.569, 12.698], [0.381, 10.768, 9.009], [0.782, 9.369, 5.62], [10.86, 12.63, 8.251], [1.904, 12.031, 13.927], [1.637, 12.161, 11.606], [3.651, 3.843, 4.733], [0.436, 1.601, 12.483], [6.747, 0.398, 11.488], [6.809, 12.808, 3.773], [2.498, 3.239, 7.818], [8.425, 8.402, 13.92], [8.39, 9.791, 3.366], [2.83, 6.193, 2.284], [4.623, 13.457, 11.219], [11.773, 9.616, 13.127], [3.909, 0.267, 9.168], [9.983, 13.323, 6.215]]}}, "structure_relaxed_by_dft": {"cubic_cell_side_angstrom": 13.983, "positions_angstrom": {"As": [[10.414, 12.459, 11.727], [0.628, 13.475, 3.435], [3.545, 8.598, 13.509], [6.306, 2.586, 10.327], [1.06, 6.517, 12.339], [8.535, 2.76, 2.353], [7.928, 0.267, 7.193], [4.429, 2.658, 6.487], [13.784, 13.571, 11.35], [2.714, 2.181, 9.852], [3.607, 13.665, 0.413], [13.725, 1.567, 5.818], [8.925, 13.89, 0.771], [12.796, 4.541, 10.414], [3.968, 8.509, 10.186], [6.739, 10.991, 8.875], [13.433, 1.246, 0.538], [4.959, 8.762, 6.419], [11.138, 3.827, 13.563], [13.165, 10.569, 6.846], [4.828, 2.797, 3.047], [8.758, 7.663, 2.314], [7.977, 3.68, 6.619], [9.972, 6.502, 11.224], [5.639, 12.04, 5.886], [11.922, 4.188, 4.397], [11.472, 9.599, 3.685], [13.321, 8.715, 9.682], [5.244, 11.583, 2.352], [11.0, 4.14, 7.535]], "S": [[6.036, 4.602, 2.147], [8.092, 4.955, 4.668], [5.605, 12.46, 0.287], [8.042, 10.459, 13.866], [7.206, 10.563, 6.672], [12.663, 0.264, 4.264], [7.42, 1.798, 5.498], [13.002, 3.445, 8.466], [3.513, 13.076, 2.594], [1.4, 7.534, 6.837], [4.814, 9.629, 11.941], [11.487, 6.26, 9.552], [3.244, 7.146, 6.113], [11.636, 11.794, 13.486], [13.86, 8.141, 1.299], [10.158, 1.165, 2.187], [3.575, 3.085, 1.075], [11.447, 9.585, 10.81], [1.226, 1.204, 1.954], [3.68, 8.075, 2.756], [7.49, 3.803, 11.866], [4.108, 10.496, 5.138], [8.035, 6.825, 5.492], [10.049, 10.855, 2.473], [10.963, 2.641, 5.79], [5.179, 4.149, 0.305], [4.263, 3.244, 11.147], [8.416, 11.215, 12.05], [0.112, 3.488, 4.643], [0.022, 0.1, 9.182], [10.961, 7.579, 2.798]], "Se": [[11.556, 9.082, 7.717], [13.075, 3.594, 1.007], [7.563, 8.924, 9.855], [6.097, 7.529, 4.561], [0.474, 6.62, 2.817], [4.349, 10.549, 8.81], [1.866, 0.412, 5.267], [9.241, 4.301, 10.561], [8.998, 1.644, 8.745], [7.155, 1.53, 0.792], [3.501, 6.465, 12.366], [5.808, 4.352, 7.499], [11.799, 0.598, 8.907], [11.603, 6.146, 13.044], [5.268, 8.091, 1.213], [1.012, 5.476, 10.162], [5.95, 7.354, 9.287], [9.433, 4.64, 1.074], [13.571, 10.042, 2.329], [0.875, 8.847, 11.819], [11.758, 5.931, 6.079], [9.944, 0.623, 12.649], [0.545, 10.617, 8.829], [0.558, 9.023, 5.431], [10.809, 12.495, 8.181], [1.923, 11.955, 13.826], [1.752, 12.096, 11.508], [3.611, 4.026, 4.633], [0.601, 1.619, 12.421], [6.719, 0.406, 11.455], [6.766, 12.809, 3.849], [2.43, 3.27, 7.689], [8.407, 8.222, 13.919], [8.256, 9.836, 3.283], [2.656, 6.152, 2.174], [4.611, 13.434, 11.087], [11.745, 9.618, 12.995], [3.988, 0.316, 8.984], [9.905, 13.19, 6.155]]}}, "run_times": ["melt and quench on a learned NEP in LAMMPS, and an anneal on PET-MAD-S 1.6, 6 runs (100 atoms): 839 to 1,032 s each on 4 vCPUs (AMD EPYC, Intel Xeon).", "r²SCAN+rVV10 relaxation in VASP, 6 runs (100 atoms): 621 to 4,978 s each on 16 vCPUs (AMD EPYC).", "r²SCAN response to a field in VASP, 2 runs (100 atoms): 971 to 1,330 s each on 16 vCPUs (Intel Xeon).", "r²SCAN+rVV10 force constants in VASP, 2 runs (100 atoms): 490 to 844 s each on 16 vCPUs (AMD EPYC).", "r²SCAN+rVV10 elastic constants in VASP, 6 runs (100 atoms): 1,010 to 1,518 s each on 16 vCPUs (AMD EPYC, Intel Xeon).", "HSE06 levels in VASP, 4 runs (100 atoms): 166 to 1,661 s each on 16 vCPUs (AMD EPYC, Intel Xeon).", "r²SCAN optical spectrum in VASP, 4 runs (100 atoms): 627 to 1,288 s each on 16 vCPUs (AMD EPYC, Intel Xeon).", "r²SCAN response to a field in VASP, with no result, 2 runs: 72 to 88 s each on 16 vCPUs (Intel Xeon)."]}